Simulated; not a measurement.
{"formula": "Mg3MnCl8", "space_group": "R-3m", "property": "effective masses", "method": {"name": "r²SCAN+U+rVV10 without spin–orbit coupling or phonons, as the bare bands' conductivity masses, averaged over each edge's carriers at 300 K", "program": "The DFT code and BoltzTraP2 26.3.1"}, "notes": ["A carrier's mass is the harmonic mean over directions.", "The distance to the next band is the least at one k-point, among the states within 0.1 eV of the edge.", "The masses are averaged over magnetic domains.", "The moments are held in their order, which a real crystal may have lost at 300 K. Another order, even of nearly the same energy, can halve or double a heavy mass.", "These masses can depend strongly on the U, and with the same U two codes differed by a quarter in one of our tests. Real carriers in such a crystal may hop as small polarons, which are left out.", "The remaining notes are on the crystal's structure and ground state.", "In our tests on five chlorides and bromides, the gap in r²SCAN with a U was up to 1.5 eV too narrow.", "r²SCAN+U+rVV10 can choose the wrong magnetic order, or give one to a crystal that really has none."], "caution": "Some of these results are doubtful; see the notes after them.", "structure": {"cell": {"a": 7.281, "c": 17.5}, "sites": [["Mg", "9d", 0.5, 0, 0.5], ["Mn", "3b", 0, 0, 0.5], ["Cl", "6c", 0, 0, 0.2448], ["Cl", "18h", 0.1645, 0.8355, 0.088]], "relaxed_in": "r²SCAN+U+rVV10 (U = 1.7 eV on Mn)", "starting_structure": "a calculated one from the Alexandria database"}, "values": {"electron_mass_mₑ": 6.2, "electron_masses_by_direction_mₑ": {"in the ab plane": 4.5, "along c": 26}, "electron_density_of_states_mass_mₑ": 6.8, "effective_density_of_conduction_states_at_300_K_per_cm3": 4.5e+20, "distance_to_the_next_conduction_band_of_its_spin_eV": 0.0, "hole_mass_mₑ": 2.1, "hole_masses_by_direction_mₑ": {"in the ab plane": 1.9, "along c": 2.9}, "hole_density_of_states_mass_mₑ": 3.2, "effective_density_of_valence_states_at_300_K_per_cm3": 1.4e+20, "distance_to_the_next_valence_band_of_its_spin_eV": 0.19}, "ground_state": {"method": "r²SCAN+U+rVV10", "program": "dft", "energy_above_hull_meV_per_atom": 1, "magnetic_order": "antiferromagnetic"}, "notes_on_the_results": {"notes": ["The magnetic cell is twice as large as the crystal's primitive cell. That folds the bands, so the next band can be the same one, brought from another wavevector.", "The remaining notes are on the crystal's structure and ground state.", "The crystal's relaxation began in space group C2/m with 12 atoms in the primitive cell, and ended within 0.03 Å of the higher symmetry of space group R-3m.", "The spins lie 7.2 Å or more apart and hardly couple, so they would be paramagnetic at all but the lowest temperatures."], "on_the_method": {"known_error": "We have no test on magnets or on bands as narrow as its electrons', whose masses depend strongly on the functional and the U, and whose real carriers often hop as small polarons."}}, "run_times": {"this_property": ["r²SCAN+U+rVV10 single point with band energies, 6 runs (24 atoms, 72 k-points, spin-polarised): from 9 s (bands at 1 k-point) to 1.8 min (bands at 320 k-points) on 16 vCPUs, summing to 5.2 min.", "BoltzTraP2, band interpolation and Boltzmann transport (24 atoms, 10 bands, 465 irreducible k-points): 3 s on 4 vCPUs (AMD EPYC).", "Together these used 84 vCPU-minutes."]}}